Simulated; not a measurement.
{"formula": "BiGeSbO6", "space_group": "P-31c", "property": "refractive index and optical absorption", "method": {"name": "r²SCAN with spin–orbit coupling, by independent particles, with the shift that would give HSE06's gap without the coupling, and without excitons, local fields or phonons", "program": "dft", "known_error": "In our tests it missed 15 measured gaps of compounds of Tl, Pb or Bi by 0.4 eV on average, mostly too low, and eight refractive indices were 4% too high."}, "notes": ["Each transition is smeared by 0.1 eV, which limits how well an onset is placed.", "The remaining notes are on the crystal's structure and ground state.", "With spin–orbit coupling a gap in r²SCAN is usually too narrow, so it needn't be nearer the real one than the gap without."], "values": {"refractive_index_at_long_wavelengths": 2.14, "electronic_permittivity": 4.57, "refractive_index_at_589_nm": 2.22, "refractive_index_at_589_nm_by_polarisation": {"across c": 2.21, "along c": 2.23}, "birefringence_at_long_wavelengths": 0.013, "birefringence_at_589_nm": 0.021, "abbe_number": 19, "onset_of_direct_absorption_at_1_per_μm_eV": 3.57, "onset_above_band_gap_eV": 0.34, "onset_of_direct_absorption_at_10_per_μm_eV": 3.98, "direct_absorption_at_589_nm_per_μm": 0, "efficiency_of_an_ideal_solar_cell_0.5_μm_thick_by_direct_absorption_percent": 0.8}, "structure": {"cell": {"a": 5.139, "c": 10.026}, "sites": [["Bi", "2b", 0, 0, 0], ["Ge", "2c", "1/3", "2/3", 0.25], ["Sb", "2d", "2/3", "1/3", 0.25], ["O", "12i", 0.0121, 0.378, 0.1433]], "relaxed_in": "r²SCAN", "starting_structure": "a calculated one from the Alexandria database"}, "ground_state": {"method": "r²SCAN", "program": "dft", "energy_above_hull_meV_per_atom": 3, "magnetic_order": "none"}, "notes_on_the_results": {"notes": ["Every transition is moved up by 0.73 eV, which without the coupling would make the least direct gap 4.17 eV, as in HSE06. The coupling narrows r²SCAN's least direct gap by 0.60 eV, to 2.84 eV, which the shift makes 3.57 eV. It narrows r²SCAN's band gap by 0.49 eV, and the same change turns the 3.73 eV in HSE06 into 3.23 eV.", "The polarisations' onsets lie close together: their spread, from where one reaches 1 per μm to where all do, is 0.03 eV.", "Up to 11 eV, the mean ε₂, smoothed, has a peak of 5.3 at 5.9 eV.", "Without the coupling, by the same functional and shift, absorption would reach 1 per μm at 4.22 eV, which is 0.49 eV above its band gap of 3.73 eV; the spread between polarisations would be 0.32 eV; the index at 589 nm would be 2.15; the Abbe number would be 25.7; a film's efficiency would be 0.0%.", "The remaining notes are on the crystal's structure and ground state.", "Without spin–orbit coupling, a wide gap in r²SCAN of an oxide of Bi is typically within about 10% of the measured edge of absorption."]}, "run_times": {"this_property": ["r²SCAN single point (18 atoms, 48 k-points): 8 s on 4 vCPUs (AMD EPYC).", "HSE06 single point with band energies (18 atoms, 32 k-points, bands at 4 k-points): 29 s on 16 vCPUs (AMD EPYC).", "r²SCAN+SOC single point with band energies (18 atoms, 48 k-points, with a search for the band edges over many further k-points): 14 s on 16 vCPUs (AMD EPYC).", "r²SCAN+SOC single point with independent-particle optics (18 atoms, 75 k-points, 4,800-point k-mesh for the optics, 104 empty bands): 27 min on 32 vCPUs (AMD EPYC).", "r²SCAN single point with independent-particle optics (18 atoms, 75 k-points, 4,800-point k-mesh for the optics, 52 empty bands): 2.6 min on 16 vCPUs (AMD EPYC).", "r²SCAN single point with independent-particle optics (18 atoms, 75 k-points, 52 empty bands): 4.3 min on 4 vCPUs (AMD EPYC).", "Together these used 16 vCPU-hours."]}}